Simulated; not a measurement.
{"formula": "Cs2Nd2PaS6", "space_group": "C2/m", "property": "relaxed structure and formation energy", "method": {"name": "r²SCAN+rVV10", "program": "our DFT code", "known_error": "On compounds of Pa to Cm in our tests, with or without rVV10, it missed over 50 measured formation enthalpies by 0.07 to 0.08 eV per atom and 147 volumes by 2.2% on average. Its competing phases and elements may have used any of our builds. Put on one zero, their energies agreed within 0.13 meV per atom in nine of ten, but about one magnetic run in fifty ended in another state."}, "notes": ["A learned potential took the relaxation's first steps, and DFT finished it. No distortion of lower symmetry was looked for, except any that an order of spins or orbitals brings, so the crystal may be unstable against one.", "The values with spin–orbit coupling rest on a further run, with no atom moved and the spins started along c. All the others leave it out. With Pa to Cm we haven't tested the coupling's effect on the formation energy against measurement, and it can differ much between functionals and between programs.", "The hull is built from a list of measured and predicted phases of these elements, in the same method. Most of those were relaxed by a learned potential and then loosely by DFT, which in a few left the potential's cell as it was.", "A label such as S1 counts that element's sites, in the structure's order.", "The formation energy is relative to bcc Cs, double hcp Nd, tetragonal Pa and orthorhombic S₈.", "Our list of phases has no other structure of this formula, so none was compared.", "Few compounds of Pa have been made, so a missing competing phase is likelier than usual.", "Nd is calculated as trivalent, with its 4f electrons held in the core, so their moment and levels are left out. Its PAW file is pslibrary's, regenerated with an added f projector that was set by agreement with VASP.", "Holding 4f in the core leaves false steps in formation energy from one lanthanide to the next. The energy above the hull mostly cancels these steps. A frozen 4f shell overstates the lanthanides' contraction. In our r²SCAN tests against measured cells, insulators' volumes were typically 2% too large with Pr or Nd and 1 to 2% too small with Dy to Tm, against 0.5% too large with Y, La or Lu.", "A partly filled 5f shell has several states in r²SCAN, and a calculation can end in one that is up to 0.1 eV per atom above the lowest, with another gap and another ranking of the magnetic orders.", "The moments on protactinium are the spins alone, without the orbital moment, which opposes the spin and is usually as large or larger. The real moments on protactinium, and their order, may be quite different, or they may vanish.", "Protactinium has no stable isotope, so this crystal is radioactive.", "In our tests on compounds of Th, Pa and U, spin–orbit coupling's change in the formation energy was up to 0.08 eV per atom more positive in VASP than in our DFT code.", "Its values with spin–orbit coupling are our DFT code's without it, plus the changes that VASP finds in r²SCAN, since our DFT code can't add it with our PAW files that hold 4f electrons in the core.", "r²SCAN+rVV10 can choose the wrong magnetic order, or give one to a crystal that really has none."], "caution": "Some of these results are doubtful; see the notes after them.", "structure": {"cell": {"a": 7.18, "b": 12.393, "c": 8.524, "beta": 106.64}, "sites": [["Cs", "4g", 0, 0.1697, 0], ["Nd", "4h", 0, 0.3339, 0.5], ["Pa", "2c", 0, 0, 0.5], ["S", "4i", 0.2583, 0, 0.3176], ["S", "8j", 0.2224, 0.1617, 0.6823]], "relaxed_in": "r²SCAN+rVV10", "before_relaxation": {"source": "a calculated one from the Alexandria database", "space_group": "C2/m", "cell": {"a": 7.221, "b": 12.437, "c": 8.623, "beta": 106.57}, "sites": [["Cs", "4g", 0, 0.1695, 0], ["Nd", "4h", 0, 0.3339, 0.5], ["Pa", "2c", 0, 0, 0.5], ["S", "4i", 0.2558, 0, 0.3204], ["S", "8j", 0.2204, 0.1606, 0.6797]]}}, "values": {"formation_energy_eV_per_atom": -2.073, "energy_above_hull_meV_per_atom": 19, "band_gap_eV": 0.54, "gap_is_direct": false, "least_direct_gap_eV": 0.58, "density_g_per_cm3": 4.47, "volume_Å3_per_atom": 33.03, "magnetic_order_without_4f_moments": "ferromagnetic", "kind_of_order_is_decided_in_this_method": false, "net_moment_without_4f_moments_μB_per_formula_unit": 1.0, "formation_energy_with_spin_orbit_eV_per_atom": -2.06, "band_gap_with_spin_orbit_eV": 0.47, "dimensions_of_bonding": 3, "is_polar": false, "nearest_neighbours_Å": {"Pa–S": 2.74, "Nd–S": 2.85, "Cs–S": 3.51}, "neighbours": {"Cs": "6 S (2 at 3.51, 2 at 3.52 and 2 at 3.55 Å)", "Nd": "6 S (4 at 2.85 and 2 at 2.86 Å) [NdS₆ octahedron, angles 83 to 96°]", "Pa": "6 S (2 at 2.74 and 4 at 2.75 Å) [PaS₆ octahedron, angles 86 to 94°]", "S1": "1 Pa at 2.74 Å, 2 Nd at 2.85 Å and 2 Cs at 3.51 Å", "S2": "1 Pa at 2.75 Å, 2 Nd at 2.85 and 2.86 Å and 2 Cs at 3.52 and 3.55 Å"}, "lowest_mixture_of_other_formulas": [{"formula": "CsNdS2", "space_group": "P6_3/mmc", "share_of_atoms": 0.485, "formation_energy_eV_per_atom": -2.136, "structure_is_from": "the Materials Project"}, {"formula": "Cs2Pa2S5", "space_group": "Cmce", "share_of_atoms": 0.273, "formation_energy_eV_per_atom": -1.855, "structure_is_from": "OQMD"}, {"formula": "Nd2PaS5", "space_group": "Pnma", "share_of_atoms": 0.242, "formation_energy_eV_per_atom": -2.269, "structure_is_by_analogy": true}], "energy_above_that_mixture_meV_per_atom": 19}, "notes_on_the_results": {"notes": ["Through its 6 S, Nd shares edges with 3 Nd and 3 Pa. Through its 6 S, Pa shares edges with 6 Nd. That count leaves out Cs.", "The magnetic order is undecided, since the lowest states are too close to rank with confidence.", "The band gap is indirect, from Γ to the zone-boundary point k = (0, 1, 0). Both edges of the gap belong to the majority spin. The least direct gap within one spin lies at the zone-boundary point k = (0, 1, 0). r²SCAN puts the filled 5f levels of protactinium too high and the empty ones too low, so the real gap may be much wider than r²SCAN's. Here k is in the reciprocal axes of the conventional cell.", "In VASP's r²SCAN, the gap with spin–orbit coupling is 0.56 eV, against 0.62 eV without it. Spin–orbit coupling changes the gap by at most a third, and on average narrows the direct gaps by under a third of the least one, so the bands are taken not to be inverted by it. Its band edges weren't searched for again with spin–orbit coupling, so its gap with that may be too wide."]}, "run_times": {"relaxation_and_ground_state": ["The learned potential PET-OMat, first guess at the structure, which DFT may not use (11 atoms): 10 s on 4 vCPUs (AMD EPYC).", "Our DFT code, r²SCAN+rVV10 single point, 2 runs (11 atoms): 16 s (48 k-points, light settings) and 24 s (24 k-points, spin-polarised) on 4 vCPUs (Intel Xeon).", "Our DFT code, r²SCAN+rVV10 single point, 11 runs (spin-polarised): from 8 s (11 atoms, 128 k-points) to 44 s (44 atoms, 16 k-points, light settings) on 16 vCPUs, summing to 4.2 min.", "Our DFT code, r²SCAN+rVV10 relaxation (11 atoms, 48 k-points, spin-polarised, 5 steps): 18 s on 16 vCPUs (Intel Xeon).", "Our DFT code, r²SCAN+rVV10 single point with band energies, 2 runs (11 atoms, 108 k-points, spin-polarised): 13 s (bands at 10 k-points) and 42 s (bands at 137 k-points) on 16 vCPUs (Intel Xeon)."]}}